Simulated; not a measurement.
{"formula": "NdTe3", "space_group": "Cmcm", "property": "surface energy and work function", "of": {"face": "(0 1 0)", "termination": "2 Te, with Nd at 2.56 Å beneath it as cut"}, "method": {"name": "r²SCAN+rVV10 on a slab", "program": "our DFT code", "known_error": "In our r²SCAN tests, work functions were 0.2 eV too low on average and up to 0.7 (37 faces of 16 crystals), and five elements' mean surface energies within 21% of measurement; compounds' are untested."}, "notes": ["The surface stress is rough: in our test on one face of a metal, it went from 0.8 to 1.9 N/m with the mesh and the thickness.", "Layers, chains or molecules can stay where the learned potential left them, with forces under the limit, so the outer atoms' moves are unsure.", "The cut breaks no bond between nearest neighbours.", "The slab is bare and stoichiometric. A learned potential (PET-OMat) chose its cut and starting positions, from which r²SCAN+rVV10 relaxed it. A reconstruction may have been missed, and no other thickness was tried.", "The values leave out spin–orbit coupling.", "The remaining notes are on the crystal's structure and ground state.", "Nd is calculated as trivalent, with its 4f electrons held in the core, so their moment and levels are left out. Its PAW file is pslibrary's, regenerated with an added f projector that was set by agreement with VASP.", "The ground state's values with spin–orbit coupling are our DFT code's without it, plus the changes that VASP finds in r²SCAN, since our DFT code can't add it with our PAW files that hold 4f electrons in the core."], "values": {"surface_energy_J_per_m2": 0.18, "cleavage_energy_meV_per_A2": 22.7, "work_function_eV": 5.08, "tensile_surface_stress_averaged_over_directions_N_per_m": 0.0, "outer_atoms_move_out_from_slab_middle_A": {"Te": 0.01}}, "structure": {"cell": {"a": 4.336, "b": 26.269, "c": 4.4}, "sites": [["Nd", "4c", 0, 0.169, 0.25], ["Te", "4c", 0, 0.2946, 0.25], ["Te", "4c", 0, 0.5713, 0.25], ["Te", "4c", 0, 0.9285, 0.25]], "relaxed_in": "r²SCAN+rVV10", "starting_structure": "a measured one from the Crystallography Open Database", "slab": {"atoms": 8, "thickness_A": 13.1, "surface_cell": {"a": 4.4, "b": 4.34, "gamma": 90.0}}}, "ground_state": {"method": "r²SCAN+rVV10", "program": "our DFT code", "energy_above_hull_meV_per_atom": 0, "magnetic_order_without_4f_moments": "none"}, "run_times": {"this_property": ["The learned potential PET-OMat, first guess at the structure, which DFT may not use (8 atoms): 10 s on 4 vCPUs (Intel Xeon).", "The learned potential PET-OMat, screening and relaxations of candidate slabs (at most 112 atoms, 14 faces): 98 s on 16 vCPUs (AMD EPYC).", "Our DFT code, r²SCAN+rVV10 relaxation in a fixed cell (8 atoms, 81 k-points, cell with vacuum, 3 steps): 7 s on 16 vCPUs (Intel Xeon).", "Our DFT code, r²SCAN+rVV10 single point (8 atoms, 169 k-points, cell with vacuum): 38 s on 4 vCPUs (Intel Xeon).", "Our DFT code, r²SCAN+rVV10 single point (8 atoms, 845 k-points): 9 s on 16 vCPUs (AMD EPYC).", "Together these used 34 vCPU-minutes."]}}